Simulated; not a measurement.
{"formula": "CoTiO3", "space_group": "R-3", "property": "relaxed structure and ground state", "method": {"name": "optB88-vdW", "program": "VASP 6.6.1", "in_general": "The crystal is relaxed with density functional theory in VASP, a plane-wave PAW code, using optB88-vdW, a nonlocal van der Waals functional, with spin. DFT starts from a learned potential's guess (PET-MAD or PET-OMat) where that lies near the starting structure, and from the starting structure too where the guess goes far. A few collinear magnetic orders are tried wherever a moment survives, and the relaxation keeps the starting symmetry unless such an order lowers it. All this is at 0 K, for perfectly ordered crystals, without zero-point energy, spin–orbit coupling or a Hubbard U. VASP gives the energies, forces and stresses, and our own optimiser moves the atoms and the cell, with the stress corrected for the finite cutoff.", "caveats": ["This functional's exchange is a GGA's, which makes a magnetic insulator's gap far too narrow, or closes it. In our test rev-vdW-DF2 gave NiCl₂ 1.0 eV, where HSE06 gave 4.2."]}, "notes": ["This functional's exchange is a GGA's, which makes a magnetic insulator's gap far too narrow, or closes it. In our test rev-vdW-DF2 gave NiCl₂ 1.0 eV, where HSE06 gave 4.2."], "values": {"volume_Å3_per_atom": 10.26, "density_g_per_cm3": 5.01, "formation_energy_eV_per_atom": -2.35, "band_gap_eV": 0.15, "least_direct_gap_eV": 0.22, "magnetic_order": "antiferromagnetic", "net_spin_moment_μB_per_formula_unit": 0.0, "largest_atomic_spin_moment_μB": 2.41}, "structure": {"cell": {"a": 5.053, "c": 13.916}, "sites": [["Co", "6c", 0, 0, 0.1471], ["Ti", "6c", 0, 0, 0.355], ["O", "18f", 0.0185, 0.3661, 0.9201]], "relaxed_in": "optB88-vdW", "starting_structure": "a measured one from the Crystallography Open Database", "before_relaxation": {"space_group": "R-3", "cell": {"a": 5.065, "c": 13.92}, "sites": [["Co", "6c", 0, 0, 0.1451], ["Ti", "6c", 0, 0, 0.3535], ["O", "18f", 0.0203, 0.3777, 0.9217]]}}, "measured": ["Measured at an unlisted temperature: a = 5.065 Å and c = 13.920 Å (Newnham et al., Acta Crystallographica 17, 240, 1964; COD 2310633). The relaxed volume is 0.5% smaller. In the measured cell, the relaxed fractional coordinates put every atom within 0.06 Å of its measured place."], "notes_on_the_results": {"notes": ["Relaxed CoTiO₃: space group R-3, 10 atoms in the primitive cell, 10.26 Å³ per atom, 5.01 g/cm³", "Neighbours: Co has 6 O (3 at 2.03 and 3 at 2.15 Å) [CoO₆ octahedron, angles 78 to 101°]. Ti has 6 O (3 at 1.88 and 3 at 2.10 Å) [TiO₆ octahedron, uneven bonds, angles 80 to 103°]. O has 2 Ti at 1.88 and 2.10 Å and 2 Co at 2.03 and 2.15 Å. The shortest Co–Ti distance is 2.89 Å, Co–Co 2.97 Å and Ti–Ti 2.98 Å.", "Formation energy: −2.350 eV per atom, from ferromagnetic hcp Co (space group P6_3/mmc), hcp Ti (space group P6_3/mmc) and O₂ molecules.", "Magnetism: antiferromagnetic, with no net moment. Spins are parallel out to 2.97 Å, and opposed in all of the Co–Co pairs at 4.09 Å and in none at 5.05 Å. The spins form alternating (001) layers, 4.6 Å apart. The moments within atomic spheres, whose radii are about 0.4 of each atom's shortest bond and so grow with it, are Co ±2.41, Ti ±0.06, O ±0.08 μB.", "This is the lowest state found from ten collinear starts. On the structure relaxed from parallel spins, rougher runs with fewer k-points give the states these energies in meV per Co, by the share of Co–Co pairs that are opposed: this order (none at 2.97 Å and all at 4.09 Å), −6.9; parallel, 0; 1/3 at 2.97 Å and none at 4.09 Å, +15.8; 1/3 at 2.97 Å and half at 4.09 Å, +16.6; all at 2.97 Å and all at 4.09 Å, +61. With the full k-points, and relaxed only where that promised a gain, this state lies 7.5 meV per Co below parallel spins. Relaxing this order promised next to no gain, so its structure is the one to which the parallel start relaxed. The list leaves out further states, from +17.5 up.", "Band gap (optB88-vdW): 0.15 eV, indirect. The least direct gap is 0.22 eV. That is in the zone of the magnetic cell, which is twice as large as the crystal's primitive cell and folds its bands."]}, "run_times": {"this_calculation": ["VASP, optB88-vdW single point, 10 runs (10 atoms): from 51 s (5×5×5 k-mesh, light settings) to 4.0 min (448 k-points, spin-polarised) on 16 vCPUs, summing to 20 min.", "VASP, optB88-vdW single point, 8 runs (spin-polarised): from 93 s (20 atoms, 75 k-points, light settings) to 3.8 h (40 atoms, 64 k-points, light settings) on 32 vCPUs, summing to 4.3 h.", "The learned potential PET-OMat, finite-difference Hessian to precondition DFT's relaxation, 2 runs (10 atoms): 9 to 11 s each on 4 vCPUs (AMD EPYC).", "VASP, optB88-vdW relaxation, 2 runs (10 atoms, 6×6×6 k-mesh): 5.9 min (6 steps) and 6.1 min (spin-polarised, 3 steps) on 16 vCPUs (AMD EPYC).", "VASP, optB88-vdW single point with band energies (20 atoms, 256 k-points, bands at 145 k-points, spin-polarised): 28 min on 32 vCPUs (AMD EPYC).", "Together these used 162 vCPU-hours."]}}